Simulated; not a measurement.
{"formula": "Sc4RhPt3", "space_group": "P4/mmm", "property": "electric field gradients and quadrupole couplings", "method": {"name": "r²SCAN", "program": "dft", "known_error": "In our tests on 74 crystals, 83 quadrupole couplings of various elements lay typically 10% from the measured ones, and within 25% four times in five, though small ones can be far off."}, "notes": ["Spin–orbit coupling is left out, which can move the gradients at and beside Pt. In our tests it moved some heavy elements' by next to nothing, and Bi's in Bi₂Se₃ by over half."], "caution": "Some of these results are doubtful; see the notes after them.", "structure": {"cell": {"a": 4.61, "c": 6.566}, "sites": [["Sc", "4i", 0, 0.5, 0.2491], ["Rh", "1a", 0, 0, 0], ["Pt", "1b", 0, 0, 0.5], ["Pt", "1c", 0.5, 0.5, 0], ["Pt", "1d", 0.5, 0.5, 0.5]], "relaxed_in": "r²SCAN", "starting_structure": "a calculated one from the Alexandria database"}, "values": {"sites": null}, "ground_state": {"method": "r²SCAN", "program": "dft", "energy_above_hull_meV_per_atom": 18, "magnetic_order": "none"}, "notes_on_the_results": {"notes": ["The gradients are for atoms at rest. Vzz is the tensor's principal value of largest size, in 10²¹ V/m², and η its asymmetry. A site's number counts its element's sites in the structure's order. None is given as a value, since a gradient at Pt didn't settle.", "At Pt1, Vzz = −3.01 along c and η = 0.", "At Pt2, Vzz = +3.74 along c and η = 0. A coarser mesh of k-points changes it by 9%.", "The gradient at Pt3 didn't settle, since its Vzz of about +0.71 changes by 0.30 on a coarser mesh of k-points.", "By Löwdin's projections, Pt1's d orbitals hold 9.04 electrons, and dxy + dx²−y² − (dxz + dyz)/2 − dz² is +0.02, with z along the axis of Vzz; Pt2's d orbitals hold 9.02 electrons, and dxy + dx²−y² − (dxz + dyz)/2 − dz² is −0.03, with z along the axis of Vzz. These counts move charge from anions to cations, so they compare only between sites with like neighbours, and to about 0.03 electron. A positive imbalance makes Vzz more positive, but uneven p orbitals, which aren't counted, often outweigh it.", "Vzz at other sites: Sc +0.19, Rh +0.07. Vzz at Rh is unsure, since it changes much with the k-points.", "At another element's site that isn't called unsure, a coarser mesh of k-points may change the gradient by up to a quarter, or by 0.04 × 10²¹ V/m² where it is small."]}, "run_times": {"this_property": ["r²SCAN single point with electric field gradients (8 atoms, 2,916 k-points, 800 eV cutoff): 29 s on 16 vCPUs (AMD EPYC).", "r²SCAN single point with electric field gradients (8 atoms, 1,372 k-points, 800 eV cutoff): 63 s on 4 vCPUs (AMD EPYC).", "r²SCAN single point (8 atoms, 640 k-points): 21 s on 4 vCPUs (AMD EPYC).", "Together these used 13 vCPU-minutes."]}}